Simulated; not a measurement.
{"formula": "Sc4AsTe2S", "space_group": "P2/m", "property": "Bader charges", "method": {"name": "r²SCAN, with Bader's analysis of the density", "program": "our DFT code", "known_error": "In our tests on over 100 crystals, our DFT code's and VASP's mean charges of an element differed by 0.01 e in the median, and by about 0.3 e at most, in perchlorates, where our DFT code's match a calculation with all the electrons."}, "notes": ["A Bader charge is not an oxidation state: in a salt it's usually smaller, and in an alloy it also counts how the atoms share the space.", "Our own script averages the atoms' charges, and gives any maximum of the density on a bond between two like atoms of a non-metal or metalloid to those atoms.", "Electrons between the atoms, as in an electride, count as an atom's unless the density has a maximum there.", "The values leave out spin–orbit coupling."], "values": {"mean_charges_e": {"Sc": 1.58, "As": -1.94, "Te": -1.33, "S": -1.73}, "mean_basin_volumes_Å3": {"Sc": 11.7, "As": 30.5, "Te": 36.4, "S": 26.7}}, "structure": {"cell": {"a": 6.792, "b": 3.931, "c": 7.01, "beta": 108.93}, "sites": [["Sc", "2m", 0.2705, 0, 0.7956], ["Sc", "2n", 0.241, 0.5, 0.2087], ["As", "1a", 0, 0, 0], ["Te", "1f", 0, 0.5, 0.5], ["Te", "1g", 0.5, 0, 0.5], ["S", "1e", 0.5, 0.5, 0]], "relaxed_in": "r²SCAN", "starting_structure": "a calculated one from the Alexandria database"}, "ground_state": {"method": "r²SCAN", "program": "our DFT code", "energy_above_hull_meV_per_atom": 50, "magnetic_order": "none"}, "run_times": {"this_property": ["Our DFT code, r²SCAN single point with Bader charges (8 atoms, 490 k-points): 16 s on 16 vCPUs (Intel Xeon)."]}}